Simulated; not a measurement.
{"material": "Fm-3m Ir(111) on R-3m Pt₃Te₄(0001)", "family": "joints between two conductors", "design": {"substrate": "Pt3Te4", "film": "Ir", "fit": 1}, "method": "One abrupt interface between two stoichiometric slabs in vacuum, at 0 K, with the film strained to the substrate. Each crystal was relaxed beforehand in r²SCAN+rVV10 in VASP. The learned potential PET-MAD ranked its faces and endings, and with D3 chose the arrangement, and but for a ferromagnet set the film's thinning and inner displacements and each slab's far face, which DFT holds as they are. r²SCAN+rVV10 in our DFT code (PAW, 480 eV, dipole correction) relaxed up to 6 Å on each side of the interface, and the same atoms of each slab alone, for up to three pairs of endings. The values are those of the pair with the highest work of separation less what its two cuts cost in the potential.", "check_against_measurements": {"summary": "The works were compared with published values for 30 pairs. The 6 pairs of solid elements, whose values rest on estimated surface energies, were 0.27 J/m² off (root mean square), but the 24 of a metal on a carbide, nitride or boride, mostly measured as liquid drops and then raised by 28% (the median by which the solid metals' calculated surface energies exceed their liquids' measured surface tensions), were 1.3 J/m² too high on average, and their differences hardly beat predicting none (1.15 against 1.26 J/m²). The work functions of 41 faces, nearly all of elements, were 0.31 eV off, and 0.11 eV too low on average. Works between other compounds, and the distance, are unchecked. About a fifth of the library was added after this comparison: most of its magnets, ordered alloys and semimetals, every crystal of over 24 atoms, and those with Pr, Nd or a noble gas.", "properties": {"work of separation": {"bar": "missed, with an error in a change of 1.18 J/m², against a bar of 0.45 and 1.44 for predicting no change", "least_change_taken_as_resolved": "1.45 J/m²"}, "contact potential": {"bar": "missed, with an error in a change of 0.41 eV, against a bar of 0.30 and 0.82 for predicting no change", "least_change_taken_as_resolved": "0.45 eV"}}}, "known_limit": "Where a line on other endings gives only their values, their warnings weren't printed. Such an ending may have a field, charge in its bands, next to no gap or rearranged atoms, as about half of those in a test of junctions did.", "warnings": ["Nothing tests whether the two crystals would react, or whether this interface could be grown. Other faces, endings or oxygen contents can give very different values."], "substrate": {"formula": "Pt3Te4", "space_group": "R-3m", "lattice_lengths_A": [3.997, 3.997, 36.232], "face": "(0001)", "cells_in_the_ending": 1, "outer_planes_before_relaxing": "Te, Pt at 1.2 Å, Pt at 2.7 Å", "bare_work_function_eV": 4.77}, "film": {"formula": "Ir", "space_group": "Fm-3m", "lattice_lengths_A": [3.833, 3.833, 3.833], "face": "(111)", "cells_in_the_ending": 1, "outer_planes_before_relaxing": "Ir, Ir at 2.2 Å", "bare_work_function_eV": 5.64}, "fit": "9 cells of Ir(111) on 4 of Pt₃Te₄(0001), with [01-1] along [1-210], in 55.3 Å² and 82 atoms; the film is strained by −1.7% and −1.7% in the plane and +1.0% along its normal", "values": {"work_of_separation_J_per_m2": 1.95, "shortest_distance_across_A": 2.58, "contact_potential_eV": 0.88}, "standard_errors": {}, "definitions": {"work_of_separation_J_per_m2": "The energy to part the interface into two relaxed slabs, with the film still strained.", "shortest_distance_across_A": "The shortest distance between an atom of the substrate and one of the film.", "contact_potential_eV": "The film's work function less the substrate's, on the bare faces that join."}, "search": ["the learned potential PET-MAD, with D3's dispersion, relaxed 32 placings of 2 pairs of endings, and has a work of separation of 2.00 J/m² for this one", "Pt₃Te₄ ends, before relaxing and in one cell of its face, in Te, Pt at 1.2 Å, Pt at 2.7 Å"], "other_endings": ["in the same DFT with Pt₃Te₄ ending in Te, Pt at 1.4 Å, Te at 2.8 Å, which ranks 0.09 J/m² behind: contact potential +0.98 eV and work of separation 1.86 J/m²"], "bonding": "shortest distance across 2.58 Å (Ir–Te, the film's atom first); contacts within 1.17 times their covalent radii and 0.7 Å of both atoms' shortest: Ir–Te 12.6 per nm² at 2.58–2.72 Å", "structure": {"cell_A": [[7.994, 0.0, 0.0], [-3.997, 6.923, 0.0], [0.0, 0.0, 36.0]], "symbols": "Te Pt Te Te Pt Pt Te Te Pt Te Te Pt Pt Te Te Pt Te Te Pt Pt Te Te Pt Te Te Pt Pt Te Ir Ir Ir Ir Ir Ir Ir Ir Ir Ir Ir Ir Ir Ir Ir Ir Ir Ir Ir Ir Ir Ir Ir Ir Ir Ir Ir Ir Ir Ir Ir Ir Ir Ir Ir Ir Ir Ir Ir Ir Ir Ir Ir Ir Ir Ir Ir Ir Ir Ir Ir Ir Ir Ir", "substrate_atoms": 28, "positions_from_the_learned_potential_A": [[-0.01, 2.3, 6.53], [1.99, 1.15, 7.93], [1.99, 3.46, 9.32], [-0.01, 2.31, 12.0], [1.99, 1.15, 13.25], [3.99, 6.89, 14.68], [-0.01, 2.31, 15.8], [-2.01, 5.76, 6.53], [-0.01, 4.61, 7.93], [-0.01, 6.92, 9.32], [-1.99, 5.78, 12.03], [-0.01, 4.62, 13.25], [5.96, 3.48, 14.67], [-1.99, 5.78, 16.01], [3.99, 2.3, 6.53], [5.98, 1.15, 7.93], [5.98, 3.46, 9.32], [3.99, 2.29, 12.03], [5.98, 1.15, 13.25], [-0.01, 6.92, 14.73], [3.99, 2.29, 16.01], [1.99, 5.76, 6.53], [3.99, 4.61, 7.93], [3.99, 6.92, 9.32], [1.98, 5.78, 12.03], [3.99, 4.62, 13.24], [2.02, 3.48, 14.68], [1.97, 5.78, 16.01], [-1.35, 6.16, 29.47], [2.64, 0.77, 27.28], [1.31, 0.0, 25.07], [-1.35, 6.15, 22.81], [2.63, 0.78, 20.61], [-2.68, 6.92, 18.37], [3.98, 1.54, 29.47], [3.98, 3.08, 27.28], [2.64, 2.31, 25.07], [3.98, 1.54, 22.81], [3.98, 3.07, 20.62], [2.65, 2.31, 18.37], [5.31, 3.85, 29.47], [-2.69, 5.39, 27.28], [3.97, 4.62, 25.07], [5.31, 3.85, 22.81], [-2.68, 5.39, 20.62], [3.98, 4.62, 18.46], [1.31, 6.16, 29.47], [5.31, 0.77, 27.28], [3.97, 0.0, 25.07], [1.31, 6.15, 22.81], [5.32, 0.78, 20.61], [3.98, 0.0, 18.45], [6.64, 1.54, 29.47], [-1.35, 3.08, 27.28], [5.3, 2.31, 25.07], [6.64, 1.54, 22.82], [-1.35, 3.07, 20.57], [5.31, 2.31, 18.37], [-0.02, 3.85, 29.47], [-0.02, 5.39, 27.28], [-1.36, 4.62, 25.07], [-0.02, 3.85, 22.82], [-0.02, 5.37, 20.61], [-1.35, 4.62, 18.37], [3.98, 6.16, 29.47], [-0.02, 0.77, 27.28], [6.64, 0.0, 25.07], [3.98, 6.16, 22.81], [-0.02, 0.78, 20.57], [2.65, 6.92, 18.37], [1.31, 1.54, 29.47], [1.31, 3.08, 27.28], [-0.02, 2.31, 25.07], [1.31, 1.54, 22.82], [1.31, 3.07, 20.57], [-0.02, 2.31, 18.34], [2.64, 3.85, 29.47], [2.64, 5.39, 27.28], [1.31, 4.62, 25.07], [2.64, 3.85, 22.81], [2.64, 5.39, 20.62], [1.32, 4.62, 18.37]], "relaxed_positions_A": [[-0.01, 2.3, 6.53], [1.99, 1.15, 7.93], [1.99, 3.46, 9.32], [0.02, 2.29, 11.98], [2.01, 1.14, 13.23], [4.01, 6.88, 14.67], [-0.01, 2.3, 15.78], [-2.01, 5.76, 6.53], [-0.01, 4.61, 7.93], [-0.01, 6.92, 9.32], [-1.97, 5.76, 12.05], [0.01, 4.6, 13.24], [5.97, 3.47, 14.66], [-1.98, 5.77, 16.03], [3.99, 2.3, 6.53], [5.98, 1.15, 7.93], [5.98, 3.46, 9.32], [4.01, 2.28, 12.05], [6.0, 1.14, 13.24], [0.0, 6.91, 14.74], [4.0, 2.28, 16.03], [1.99, 5.76, 6.53], [3.99, 4.61, 7.93], [3.99, 6.92, 9.32], [2.0, 5.76, 12.03], [4.0, 4.61, 13.22], [2.04, 3.46, 14.67], [1.98, 5.77, 16.02], [-1.35, 6.16, 29.48], [2.65, 0.77, 27.29], [1.31, 0.0, 25.08], [-1.37, 6.16, 22.84], [2.64, 0.77, 20.63], [-2.68, 6.91, 18.39], [3.98, 1.54, 29.48], [3.98, 3.08, 27.29], [2.64, 2.31, 25.08], [3.97, 1.55, 22.84], [3.98, 3.07, 20.63], [2.66, 2.31, 18.39], [5.31, 3.85, 29.48], [-2.68, 5.39, 27.29], [3.98, 4.62, 25.08], [5.3, 3.85, 22.84], [-2.68, 5.39, 20.63], [3.99, 4.61, 18.46], [1.31, 6.16, 29.48], [5.31, 0.77, 27.29], [3.98, 0.0, 25.08], [1.31, 6.16, 22.85], [5.31, 0.77, 20.62], [3.98, -0.0, 18.44], [6.64, 1.54, 29.48], [-1.35, 3.08, 27.29], [5.31, 2.31, 25.08], [6.63, 1.55, 22.84], [-1.35, 3.08, 20.59], [5.32, 2.3, 18.38], [-0.02, 3.85, 29.48], [-0.02, 5.39, 27.29], [-1.35, 4.62, 25.08], [-0.03, 3.85, 22.84], [-0.02, 5.39, 20.62], [-1.34, 4.61, 18.38], [3.98, 6.16, 29.48], [-0.02, 0.77, 27.29], [6.64, 0.0, 25.08], [3.97, 6.16, 22.84], [-0.02, 0.77, 20.6], [2.66, 6.92, 18.39], [1.31, 1.54, 29.48], [1.31, 3.08, 27.29], [-0.02, 2.31, 25.08], [1.3, 1.55, 22.83], [1.31, 3.08, 20.6], [-0.01, 2.3, 18.36], [2.65, 3.85, 29.48], [2.65, 5.39, 27.29], [1.31, 4.62, 25.08], [2.63, 3.85, 22.84], [2.64, 5.39, 20.62], [1.33, 4.61, 18.39]], "largest_force_eV_per_A": 0.025}, "run_times": ["structure search with the learned potential PET-MAD and D3 (82 atoms): 155 s on 16 vCPUs (AMD EPYC).", "r²SCAN+rVV10 relaxation of a slab in our DFT code, 5 runs (28 to 82 atoms): 35 to 136 s each on 16 vCPUs (AMD EPYC).", "r²SCAN+rVV10 single point of a slab in our DFT code, 5 runs (28 to 82 atoms): 36 to 375 s each on 16 vCPUs (AMD EPYC)."]}